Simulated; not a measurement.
{"fragment": "CH3CCH", "formula": "C3H4", "face": "NbSi₂(10-12)", "about": "Part of a network of reactions for the thermal atomic layer deposition of NbSi2 on itself. The slab was cut from the crystal at rev-vdW-DF2's lattice (a = 4.810, c = 6.607 Å), and is 7.6 Å thick, with its lowest 52% of atoms held and Si outermost. In rev-vdW-DF2 it had the lowest surface energy, by only 1 to 3%, of 24 endings of 6 low-index faces that aren't polar, each in its smallest cell, at chemical potentials midway between those of the film's equilibria with its two neighbouring solids. In rev-vdW-DF2's tests of this slab with Cl, CO and an adatom, a finer k-mesh than the energies' moved an energy of adsorption by up to 0.006 eV (0.5%), a wider cell (where the site was the same) by 0.01 eV (1.0%), and more held layers by 0.03 eV (2.5%), where the percentages are of those energies' mean size.", "method": "Plane-wave PAW DFT. rev-vdW-DF2 made the structures and vibrations, from starts that learned potentials proposed, and r²SCAN+rVV10, optB88-vdW and RPBE are single points on those structures. optB88-vdW is close kin to rev-vdW-DF2, so their agreement shows little, and RPBE has no dispersion, so it binds large fragments too weakly. A star marks what is adsorbed. Each fragment is alone in its cell on a clean face, where a film that grows is crowded and rough. Energies are electronic, with no zero-point energy unless they say so. The slab is Nb27Si60, with its lowest 45 atoms held, in a cell of 1.53 nm² by 25 Å, with a dipole correction. Its k-mesh is 2×2 shifted for structures and 3×3 shifted for energies, which are extrapolated from a Gaussian smearing of 0.2 eV. Each energy had a search for lower electronic states. rev-vdW-DF2's also tested for a magnet, and the other methods have spin only where it found one. Free molecules and solids were relaxed in rev-vdW-DF2 too, in cells and meshes of their own, and each method has one cutoff for them and the slab. Atoms count as bonded within 1.22 times the sum of their covalent radii plus 0.1 Å, and hollows of different stacking aren't told apart. Wavenumbers are with the slab held still, so by the reduced mass the stretch of a bond to one of its atoms is too low, by up to about half where that atom is much the lighter.", "search": "The learned potential PET-MAD relaxed 112 starts, which were made by docking it at random sites. It then tried 64 changes to the lowest. Another learned potential relaxed 144 more starts. DFT relaxed 5 of the proposed structures.", "known_errors": ["Against 9 binding energies of H, O and small molecules on Ru, Rh and Ir, derived from measurements, the mean absolute error was 0.33 eV (29% of the mean size) in rev-vdW-DF2, 0.49 (43%) in r²SCAN+rVV10, 0.33 (29%) in optB88-vdW and 0.29 (25%) in RPBE. In rev-vdW-DF2, all of them were too strong. RPBE's error is mostly that of NH₃ and two alkanes, which it binds too weakly or not at all. In rev-vdW-DF2, 7 differences between them of over 0.2 eV (0.61 on average) were 25% off, and 100% had the right sign. So rev-vdW-DF2 missed our pass mark (0.2 eV and 25%, with differences under 50% off and 85% right in sign). Trends between faces are barely tested. No measured case had a halogen, a precursor or a large ligand, or was on Mo or a compound.", "A random 75 early fragments were searched again, about three times as hard and from another seed. In rev-vdW-DF2 that found a state over 0.1 eV lower (3% of a mean formation energy) in 6 of them, by at most 0.8 eV. The larger ones among them had had about 50 to 65 starts on PET-MAD, where later ones have 112."], "adsorption_energy_eV": {"reaction": "CH3CCH(g) → CH3CCH*", "rev-vdW-DF2": -2.55, "r²SCAN+rVV10": -2.81, "optB88-vdW": -2.5, "RPBE": -1.76, "range": "1.05 eV, 44% of their mean size (0.31 eV without RPBE)", "signs": "agree"}, "formation_energy_eV": {"reaction": "3 CH4(g) → CH3CCH* + 4 H2(g)", "rev-vdW-DF2": 2.28, "r²SCAN+rVV10": 2.49, "optB88-vdW": 2.27, "RPBE": 3.21, "range": "0.94 eV, 37% of their mean size (0.22 eV without RPBE)", "signs": "agree"}, "desorption": {"about": "Whole, by detailed balance with an ideal gas, assuming that every collision sticks with no barrier, on 15 sites a nm². It may react sooner. The adsorbate's atoms vibrate harmonically on a rigid slab, with imaginary modes and those under 50 cm⁻¹ raised to that, which understates the entropy of what is loosely bound.", "°C": [200, 300, 400], "rev-vdW-DF2_zero_point_change_on_adsorbing_eV": 0.07, "free_energy_of_adsorption_at_10_Pa_eV": {"rev-vdW-DF2": [-1.2, -0.93, -0.66], "r²SCAN+rVV10": [-1.47, -1.2, -0.93], "optB88-vdW": [-1.16, -0.88, -0.61], "RPBE": [-0.42, -0.14, 0.13]}, "log10_rate_constant_per_s": {"rev-vdW-DF2": [-8.7, -4.1, -0.9], "r²SCAN+rVV10": [-11.5, -6.5, -2.9], "optB88-vdW": [-8.2, -3.7, -0.6], "RPBE": [-0.3, 2.8, 5.0], "range": [11.2, 9.3, 7.9], "range_without_RPBE": [3.3, 2.8, 2.3]}}, "in_rev-vdW-DF2": {"bonded": "C to 1 Nb and 1 Si (×2)", "bonds_to_the_slab_Å": {"C1–Si(s)": [1.89], "C1–Nb(s)": [2.37], "C3–Si(s)": [1.9], "C3–Nb(s)": [2.42]}, "own_bonds_Å": {"C1–H2": 1.1, "C1–C3": 1.42, "C3–C4": 1.51, "C4–H5": 1.1, "C4–H6": 1.1, "C4–H7": 1.1}, "bader_charge_e": -1.56, "bader_charges_e": {"C1": -0.88, "H2": 0.05, "C3": -0.8, "C4": 0.04, "H5": 0.01, "H6": 0.02, "H7": 0.01}, "work_function_eV": {"clean": 4.98, "with_it": 4.66}, "d_band_centre_of_the_bonded_atoms_when_clean_eV": 0.64, "largest_move_of_a_slab_atom_Å": 0.62, "wavenumbers_cm-1": "112 149 200 284 326 379 417 646 745 939 993 1032 1168 1268 1352 1422 1429 2915 2975 2983 2995", "poses_and_their_eV_above_it_on_the_structures_mesh": [["C to 1 Nb and 1 Si (×2)", 0.0], ["C to 1 Nb and 1 Si (×2)", 0.04], ["C to 2 Nb and 1 Si; C to 1 Nb and 1 Si", 0.15]], "structure_Å": "C1 0.00 0.00 1.26; H2 -0.32 0.65 2.08; C3 1.37 -0.36 1.26; C4 2.27 0.05 2.40; H5 3.32 0.13 2.09; H6 2.22 -0.70 3.21; H7 1.95 1.02 2.82; Nb(s) 0.86 0.84 -0.78; Si(s) -1.38 -0.51 0.07; Si(s) 2.05 -1.45 -0.14"}, "run_times": ["a search for a fragment's poses with the learned potential PET-MAD (94 atoms): 1,272 s on 16 vCPUs (Intel Xeon).", "relaxations with a learned potential, and not DFT (94 atoms): 15 s on one shared H100.", "rev-vdW-DF2 relaxation of a slab, 6 runs (87 to 94 atoms): 33 to 668 s each on 16 vCPUs (AMD EPYC, Intel Xeon).", "rev-vdW-DF2 single point on a slab, with a search for lower electronic states, 3 runs (87 to 94 atoms): 16 to 251 s each on 16 vCPUs (AMD EPYC).", "r²SCAN+rVV10 single point on a slab, with a search for lower electronic states, 2 runs (87 to 94 atoms): 89 to 233 s each on 16 vCPUs (AMD EPYC, Intel Xeon).", "optB88-vdW single point on a slab, with a search for lower electronic states, 2 runs (87 to 94 atoms): 48 to 73 s each on 16 vCPUs (AMD EPYC).", "RPBE single point on a slab, with a search for lower electronic states, 2 runs (87 to 94 atoms): 24 to 45 s each on 16 vCPUs (AMD EPYC).", "rev-vdW-DF2 force constants of an adsorbate by finite differences in the DFT code, 2 runs (94 atoms): 253 to 404 s each on 16 vCPUs (AMD EPYC)."]}